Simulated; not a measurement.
{"material": "amorphous Ti₈₈Nb₁₂ oxide", "nominal_atomic_percent": {"Nb": 3.92, "O": 67.32, "Ti": 28.76}, "how_its_cells_were_made": "The learned potential PET-MAD-S 1.6 cooled 6 melts of about 101 atoms (starting temperature 2700 to 3100 K) at 59 to 68 K/ps, with its pressure corrected to DFT's, to 45% of their starting temperature, and then to 300 K in a few ps. VASP, in r²SCAN+rVV10 without spin, then relaxed each glass's atoms and volume at 0 K. Springs kept the hot anions from pairing. So fast a quench leaves more disorder than a real glass has, and the composition may really crystallise or unmix.", "cell": "Number 5 of 6. One cell's values scatter about the glass's.", "atoms_in_the_cell": {"Nb": 4, "O": 68, "Ti": 29}, "structure": {"method": "A learned potential's quench, last relaxed in r²SCAN+rVV10 by our DFT code.", "cubic_cell_side_angstrom": 10.608, "positions_angstrom": {"Nb": [[8.96, 4.6, 7.14], [2.96, 0.9, 3.12], [4.29, 4.72, 3.39], [7.15, 3.57, 1.26]], "O": [[2.52, 5.38, 4.0], [10.0, 6.14, 7.05], [1.18, 0.58, 4.22], [3.14, 4.34, 10.4], [7.96, 4.06, 5.68], [6.77, 1.58, 5.17], [0.4, 0.66, 9.16], [6.5, 10.4, 7.32], [4.79, 8.35, 8.05], [2.58, 10.16, 8.4], [5.44, 8.55, 1.86], [6.84, 2.49, 8.11], [7.74, 4.34, 3.14], [4.93, 5.6, 8.03], [10.37, 9.07, 3.24], [6.59, 7.33, 6.34], [2.77, 1.71, 10.37], [7.28, 1.99, 0.09], [2.01, 2.48, 7.85], [1.14, 4.85, 1.32], [2.88, 9.61, 3.37], [6.24, 4.3, 10.32], [9.56, 0.85, 1.05], [4.28, 0.58, 1.76], [5.49, 6.29, 3.46], [7.75, 10.13, 2.94], [4.18, 1.35, 6.87], [1.71, 7.32, 1.98], [1.09, 7.62, 10.2], [1.18, 5.3, 9.15], [8.79, 9.6, 5.76], [10.37, 3.3, 6.6], [2.69, 4.84, 6.73], [4.61, 3.92, 5.05], [3.89, 6.05, 1.55], [7.86, 7.45, 4.01], [1.49, 1.71, 1.93], [9.47, 6.22, 9.78], [0.6, 2.88, 10.32], [1.98, 7.31, 7.56], [7.46, 6.36, 1.44], [6.12, 7.13, 10.18], [7.3, 2.03, 2.51], [3.38, 6.61, 9.6], [1.59, 9.46, 6.05], [8.97, 4.15, 0.93], [3.66, 8.99, 10.53], [10.05, 5.28, 4.05], [1.16, 9.88, 0.95], [5.52, 3.98, 2.14], [1.16, 7.3, 4.66], [7.39, 5.3, 8.06], [9.11, 8.59, 0.52], [10.28, 8.73, 8.05], [4.22, 3.33, 8.3], [4.13, 1.29, 4.46], [9.97, 6.7, 2.09], [9.51, 2.18, 4.22], [3.99, 7.25, 5.46], [3.23, 3.26, 2.52], [6.81, 10.17, 0.2], [8.5, 0.21, 8.69], [7.75, 8.05, 8.61], [5.0, 0.61, 9.49], [2.0, 2.81, 5.12], [5.62, 9.46, 4.86], [9.48, 3.66, 8.82], [0.05, 0.91, 6.77]], "Ti": [[7.84, 2.79, 4.28], [8.11, 7.31, 10.41], [3.14, 4.97, 8.61], [2.28, 3.19, 0.94], [6.11, 7.06, 8.12], [5.51, 0.48, 5.75], [2.34, 6.21, 0.5], [3.25, 8.38, 8.88], [4.98, 9.95, 0.66], [0.32, 6.96, 8.48], [8.71, 9.12, 4.02], [2.45, 6.51, 5.79], [3.45, 1.3, 8.77], [5.58, 6.87, 1.38], [6.01, 4.06, 8.59], [1.37, 9.28, 4.28], [0.37, 1.97, 5.25], [8.15, 9.52, 7.51], [8.59, 5.99, 3.08], [6.85, 0.95, 9.08], [3.4, 3.02, 6.22], [0.62, 0.89, 0.43], [0.86, 6.02, 3.22], [7.85, 0.55, 1.42], [10.29, 4.52, 10.4], [0.27, 2.34, 8.28], [0.85, 10.05, 7.61], [0.27, 8.33, 1.18], [5.73, 7.67, 4.82]]}}, "density": {"method": "The volume that VASP's r²SCAN+rVV10 gave after the learned potential's quench.", "known_error": "It was 4% from the measured density (root mean square) in 45 oxide glasses and dense films.", "g_per_cm3": 3.96}, "thermal_conductivity": {"method": "Calculated by the harmonic theory of Allen and Feldman, in r²SCAN+rVV10 without spin, by our plane-wave PAW DFT code. That relaxed the cell's atoms again at its volume, to 0.003 eV/Å, and found its force constants by perturbation theory, at 500 eV and Γ. They were interpolated to 4×4×4 wavevectors, with the long-ranged forces of the Born charges. A mode's diffusivity sums its couplings to the others by the heat flux, and we gave that sum's delta function a Gaussian's standard deviation of 1.2 meV, which is four spacings of the lower half of the modes. The modes have Bose–Einstein statistics, and the structure is frozen at every temperature. Anharmonicity, the long free paths of sound waves, any electrons' heat and a film's interfaces are left out.", "known_error": "It usually reads low, and it failed its check on films. For about 55 bulk oxide glasses at room temperature, it gave a median 0.8 of the measured value, and 0.65 to 1.1 for eight in ten. About a quarter of those were measured as diffusivities, which we multiplied by our own heat capacities. For 19 oxide and nitride films the median was 0.8 too, but that range was 0.5 to 1.6, and it predicted the changes between one laboratory's films no better than assuming none. In–Zn and In–Ga–Zn oxides read 0.45 to 0.75, and no oxide of Hf or Zr could be checked. Other temperatures are nearly unchecked, and the cold values can be much lower still, as Si₃N₄'s was at 100 K.", "at_300_k_w_per_m_k": 1.14, "along_x_y_and_z_at_300_k_w_per_m_k": [1.18, 1.09, 1.15], "by_temperature_w_per_m_k": {"100 K": 0.521, "150 K": 0.756, "200 K": 0.927, "250 K": 1.05, "300 K": 1.14, "400 K": 1.25, "500 K": 1.32, "600 K": 1.36}}, "dielectric_response": {"method": "Perturbation theory in r²SCAN+rVV10 by our DFT code, on a shifted 2×2×2 mesh, with the ions' part from the harmonic modes at Γ. One soft mode can dominate that part in a cell.", "known_error": "These weren't themselves checked against measurements. In 356 oxide cells both constants were a median 2% above those of a method in VASP, whose static constant erred by about 25% against measured oxides. That one was 1.6 to 1.8 times too high for five of nine films with much La or Zr, and only 0.4 to 0.6 of the four highest measured constants, those of Nb₂O₅, SrTa₂O₆, LaLuO₃ and a bismuth borate.", "electronic_dielectric_constant": 5.43, "static_dielectric_constant": 32.9, "mean_born_charges_e": {"Nb": 6.95, "O": -2.68, "Ti": 5.33}}, "run_times": ["r²SCAN+rVV10 relaxation, perturbation theory with a field and Allen–Feldman sums in our DFT code (101 atoms): 563 s on 16 vCPUs (AMD EPYC)."]}